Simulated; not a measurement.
{"formula": "AuGaSn", "space_group": "F-43m", "property": "Bader charges", "method": {"name": "r²SCAN, with Bader's analysis of the density", "program": "our DFT code", "known_error": "In our tests on over 100 crystals, our DFT code's and VASP's mean charges of an element differed by 0.01 e in the median, and by about 0.3 e at most, in perchlorates, where our DFT code's match a calculation with all the electrons."}, "notes": ["A Bader charge is not an oxidation state: in a salt it's usually smaller, and in an alloy it also counts how the atoms share the space.", "Our own script averages the atoms' charges, and gives any maximum of the density on a bond between two like atoms of a non-metal or metalloid to those atoms.", "Electrons between the atoms, as in an electride, count as an atom's unless the density has a maximum there.", "The values leave out spin–orbit coupling.", "The remaining notes are on the crystal's structure and ground state.", "r²SCAN puts grey tin, the reference for Sn, about 0.1 eV per atom too far below white tin, the metal (against the real difference in Mehl et al., arXiv:2010.07168). So a metal's formation energy can be about 0.1 eV too high for each Sn atom, as our fit to measured intermetallics also finds, with a wide scatter. That changes its energy above the hull only where elemental Sn is a competing phase."], "values": {"mean_charges_e": {"Au": -1.05, "Ga": 0.43, "Sn": 0.62}, "mean_basin_volumes_Å3": {"Au": 25.2, "Ga": 18.2, "Sn": 22.9}}, "structure": {"cell": {"a": 6.423}, "sites": [["Au", "4a", 0, 0, 0], ["Ga", "4c", 0.25, 0.25, 0.25], ["Sn", "4d", 0.75, 0.75, 0.75]], "relaxed_in": "r²SCAN", "starting_structure": "a calculated one from the Open Quantum Materials Database"}, "ground_state": {"method": "r²SCAN", "program": "our DFT code", "energy_above_hull_meV_per_atom": 51, "magnetic_order": "none"}, "run_times": {"this_property": ["Our DFT code, r²SCAN single point with Bader charges (3 atoms, 15×15×15 k-mesh): 13 s on 4 vCPUs (AMD EPYC)."]}}